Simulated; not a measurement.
{"reaction": "[TiCl₂(H₂O)₄]²⁺ + e⁻ ⇌ [TiCl₂(H₂O)₄]⁺", "what": "Reduction of Ti(IV) with 2 × chloride, at a net charge of +2, to Ti(III), with no proton", "ligand": {"name": "chloride", "as_a_neutral_molecule": "HCl", "SMILES_without_its_movable_protons,_and_with_its_donors_numbered": "[Cl-:1]"}, "about": "An equilibrium in water at 25 °C and infinite dilution, of the sort that decides what wet etches, cleans and polishes dissolve and keep in solution. A complex here has one central atom, and is given in its lowest form found, with whatever number of bound waters that has. Ions and ligands are crossed to fill series, so many of these species would really precipitate, polymerise or react further, or form too slowly to be seen, and none of that is considered.", "series": ["Reduction of M(IV) with 2 × chloride, at a net charge of +2, to M(III), with no proton", "Reduction of Ti(IV) with 2 × L, at a net charge of +2, to Ti(III), with no proton", "Reduction of Ti(IV) with n × chloride, at a net charge of +2, to Ti(III), with no proton", "Reduction of Ti(IV) with 2 × chloride, at a net charge of q, to Ti(III), with no proton"], "method": {"solvent": "There are two models of the water, both inside a continuum. The fuller one gives each solute 12 explicit outer waters, beyond any that are bound to its centre. The other has no outer waters. The continuum has no hydrogen bonds, and hydrates small or highly charged ions too weakly, so without outer waters a reaction that neutralises charge is often too favourable by many powers of ten.", "structures": "The learned potential OrbMol-v2, with a cheap continuum and corrections from DFT, searched the number of bound waters, the donors, the protons' places, the shape and the conformation. The lowest forms were then relaxed in B3LYP-D4 by PySCF, in C-PCM water with SMD's radii, with def2-SVP on H to F, def2-TZVP on heavier atoms (less the main groups' f functions), and diffuse functions on N, chalcogens and halogens. They were ranked by their free energy in ωB97M-V, the main method, less 8 kJ/mol for each bound water, which is our estimate of its gain from outer waters. The lowest was given outer waters, as were any close second and any likely form with one or two more bound waters, which may last only among outer ones. The lowest of those was then taken, by that method and the potential's vibrations, or by DFT's own where those were in doubt. It's used in every method. The model with no outer waters uses the form from which that cluster was begun, which needn't be its own lowest. Except under its clusters, a species is described below as it is with no outer waters.", "outer_waters": "The learned potential searched about 250 arrangements of the outer waters on that form, and B3LYP-D4 relaxed the whole of the likeliest cluster in which the solute keeps its protons and ligands. Its vibrations are from one-sided differences of DFT's forces, less the potential's estimate of their anharmonic error. A solute X has the chemical potential of X(H₂O)₁₂, less that of (H₂O)₁₂ at a twelfth of the liquid's concentration. One minimum so stands for the liquid's many arrangements. Bound waters may come off as it relaxes, which leaves more than 12 outer ones, and those further ones are subtracted at water's own chemical potential. The solute's conformation isn't searched again among the waters, so it may keep an inner hydrogen bond that they would really open. A free ligand, or an ion with only water's ligands, usually has the mean of two or three independent searches. Any CCSD(T) value with outer waters is ωB97M-V's, plus what CCSD(T) changes in the reaction without them, in which each proton is for this counted as H₃O⁺ less H₂O. There is none if a species has another form among the waters.", "free_energies": "All methods share the terms for nuclear motion: a rigid rotor with B3LYP-D4's unscaled harmonic vibrations, from differences of its forces, with Grimme's free-rotor entropy for modes under about 100 cm⁻¹. Small imaginary wavenumbers, which waters' nearly free turns often give, count as real. The terms include the spin's multiplicity and the symmetry number, which for a complex and its clusters is that of its donors on the nearest ideal polyhedron, halved if it's chiral and its ligand isn't. A linear complex has the whole molecule's, if that is larger. Other forms, conformers and orbital degeneracy aren't counted. Solutes are at 1 mol/L, and water is the pure liquid.", "stand_ins": "So it searched again, with a closed-shell element standing in for the centre, for the outer waters of [TiCl₂(H₂O)₄]²⁺, and for the outer waters of [TiCl₂(H₂O)₄]⁺. DFT relaxed both results with the real element, and the second was taken if it was clearly lower or a new form.", "energies": "Final energies are single points by PySCF, in the def2-TZVPD basis with density fitting, in SMD's continuum of water at 25 °C, with SMD18's radii for Br and I and at least 2 Å for each metal. Elements past Kr have def2's scalar-relativistic core potentials, and there is no other relativity, no spin–orbit coupling and no counterpoise correction. The second continuum is C-PCM, with 1.2 times the van der Waals radii (1.32 Å for H, and at least 2.4 Å for metals) and no surface tensions. The values in a vacuum are on the same structures. There most ions with two or more negative charges don't bind their last electrons, which only the basis holds in. Open shells are unrestricted. Several fillings of the centre's open shell were tried where its levels lie close.", "water": "With outer waters, a water molecule's chemical potential is the step from (H₂O)₁₂ to (H₂O)₁₃, by the means of about 16 searches of each. Without them, it's that of one molecule in the continuum, at 55.34 mol/L.", "protons": "With outer waters, the proton's chemical potential is calculated, as the step from (H₂O)₁₂ to H⁺(H₂O)₁₂. Without them it isn't calculated: its hydration free energy is −1112.5 kJ/mol, which Tissandier and colleagues derived from measurements (as given by Kelly, Cramer and Truhlar, J. Phys. Chem. B 111, 408).", "electrons": "The electron is at the standard hydrogen electrode, with H₂ gas at 1 bar calculated in the same method.", "properties": "Charges, spins and Wiberg's bond orders are of ωB97M-V's orbitals in SMD, in intrinsic atomic orbitals that are built on the free atoms' Hartree–Fock orbitals. The frontier levels are that calculation's too, where the lowest empty one is often a diffuse state, and the dipole is about the centre of mass.", "tests": "Of 464 species that were searched again with twice the starts, 13 came out over 14 kJ/mol lower with outer waters, which is 2.5 powers of ten in a constant, and 13 as much higher. The largest fall was 25 kJ/mol. Of 925 searches of outer waters on ions that had several, 1 ended over 25 kJ/mol above their middle one, or the lower of two. Such a stray is left out, but wouldn't be noticed in a complex with a ligand, which nearly always has only one. In 189 reactions with no outer waters, ωB97M-V/def2-QZVPPD was 2.9 kJ/mol from the main method on average (4.2% of their free energies' mean size). In 189 reactions with no outer waters, ωB97M-V by Psi4 was 0.9 kJ/mol from the main method on average (1.3% of their free energies' mean size).", "runs": "The runs below include those on rival forms, whose warnings needn't apply to the forms that are used."}, "results": [{"model": "with 12 outer waters", "equation": "[TiCl₂(H₂O)₄]²⁺ + e⁻ ⇌ [TiCl₂(H₂O)₄]⁺", "known_error": "Against 76 potentials that were measured, or follow from measured constants, ωB97M-V's values with 12 outer waters were 0.20 V off on average (34% of their mean size), with a mean error of +0.12. The other methods' average misses were: PBE0-D3(BJ) 0.19, r²SCAN-D4 0.31, CCSD(T) 0.08 (on 12). Between like-charged cases that differ only in the ion or the ligand, the 104 changes were off by 35% of their measured mean size, and 96% of the 83 of 0.2 V or more had the right sign. Within one oxidation state, the 46 changes were off by 14% of their measured mean size, and 100% of the 35 of 0.2 V or more had the right sign. The check of ωB97M-V, whose marks were 0.3 V, 50% and 85%, was passed. For the 13 with this case's charges, the mean error was +0.08, with a standard deviation of 0.17. For the 6 with this ligand, the mean error was +0.02, with a standard deviation of 0.19. Too few have this ion to give an error for those.", "scatter": "Independent searches of one solute's outer waters scatter by about 6 kJ/mol, which here is a standard deviation of about 0.08 in the value.", "standard potential against the hydrogen electrode, in V": {"ωB97M-V": 1.08, "PBE0-D3(BJ)": 0.84, "r²SCAN-D4": 0.26}, "agreement": "The 3 methods agree in sign, and span 0.82, or 76% of ωB97M-V's value. They share the structures and the model of the water, whose errors aren't in that spread."}, {"model": "with no outer waters", "equation": "[TiCl₂(H₂O)₄]²⁺ + e⁻ ⇌ [TiCl₂(H₂O)₄]⁺", "known_error": "Against 76 potentials that were measured, or follow from measured constants, ωB97M-V's values with no outer waters were 0.47 V off on average (83% of their mean size), with a mean error of +0.43. The other methods' average misses were: PBE0-D3(BJ) 0.36, r²SCAN-D4 0.27, LC-ωPBE-D3(BJ) 0.44, CCSD(T) 0.29 (on 12). Between like-charged cases that differ only in the ion or the ligand, the 104 changes were off by 29% of their measured mean size, and 99% of the 83 of 0.2 V or more had the right sign. Within one oxidation state, the 46 changes were off by 18% of their measured mean size, and 100% of the 35 of 0.2 V or more had the right sign. The check of ωB97M-V, whose marks were 0.3 V, 50% and 85%, was missed. For the 13 with this case's charges, the mean error was +0.54, with a standard deviation of 0.17. For the 6 with this ligand, the mean error was +0.51, with a standard deviation of 0.38. Too few have this ion to give an error for those.", "standard potential against the hydrogen electrode, in V": {"ωB97M-V": 1.66, "PBE0-D3(BJ)": 1.28, "r²SCAN-D4": 0.78, "LC-ωPBE-D3(BJ)": 1.65}, "agreement": "The 4 methods agree in sign, and span 0.88, or 53% of ωB97M-V's value. They share the structures and the model of the water, whose errors aren't in that spread.", "in_another_continuum": {"ωB97M-V in C-PCM": 1.95}}], "free_energy's_parts_kJ_per_mol, with H₂ as the reductant": {"ωB97M-V energy in a vacuum": 423.1, "ωB97M-V SMD solvation": 554.8, "the protons' cited hydration": -1112.5, "B3LYP-D4 nuclear motion, with spin and symmetry": -25.5, "total with no outer waters": -160.1, "ωB97M-V change to the model with outer waters": 55.7, "total with 12 outer waters": -104.4}, "species": [{"species": "[TiCl₂(H₂O)₄]²⁺", "spin": "singlet", "coordination_number": 6, "shape": "octahedral", "opposite_each_other": ["Cl and H₂O", "Cl and H₂O", "H₂O and H₂O"], "bonds_to_the_centre": [{"donor": "Cl", "B3LYP-D4_lengths_Å": [2.21, 2.219], "ωB97M-V_bond_orders": [1.15, 1.11]}, {"donor": "H₂O", "B3LYP-D4_lengths_Å": [2.023, 2.025, 2.068, 2.078], "ωB97M-V_bond_orders": [0.49, 0.48, 0.41, 0.39]}], "ωB97M-V_charges_e": {"Ti": 1.35, "Cl, on average": -0.24, "H₂O, on average": 0.28}, "most_positive_proton": {"on": "O", "ωB97M-V_charge_e": 0.47, "B3LYP-D4_bond_length_Å": 0.975}, "ωB97M-V_levels_eV": {"highest filled": -11.559, "lowest empty": -2.32}, "ωB97M-V_dipole_D": 17.76, "ωB97M-V_SMD_solvation_energy_kJ_per_mol": -993.5, "B3LYP-D4_zero_point_energy_kJ_per_mol": 268.5, "symmetry_number": 2, "searched": {"relaxations by the learned potential": 264, "constitutions ranked by DFT": 14, "forms that DFT began to relax": 6}, "other_forms": [{"form": "[TiCl₂(H₂O)₅]²⁺", "spin": "singlet", "shape": "pentagonal bipyramidal", "donors": {"Cl": 2, "H₂O": 5}, "free_energy_above_it_with_no_outer_waters_kJ_per_mol": {"ωB97M-V": 25.1, "PBE0-D3(BJ)": 29.7, "r²SCAN-D4": 23.5, "LC-ωPBE-D3(BJ)": 30.2}}], "B3LYP-D4_harmonic_wavenumbers_cm⁻¹": "51 117 124 138 161 176 180 190 192 198 225 228 239 280 284 300 338 357 385 418 428 468 474 661 690 692 706 1580 1580 1590 1600 3674 3683 3698 3704 3750 3761 3784 3785", "B3LYP-D4_atoms_Å": "Ti 0.000 0.000 0.000; Cl 0.315 -2.169 0.342; Cl 0.031 0.001 -2.209; O -2.020 -0.113 0.079; O 1.950 0.537 0.064; O 0.022 0.178 2.060; O -0.359 2.042 0.141; H 0.278 -0.504 2.706; H -1.196 2.394 0.493; H 0.352 2.670 0.364; H 2.449 0.974 -0.651; H -2.626 0.344 -0.533; H -2.471 -0.190 0.942; H 2.376 0.760 0.913; H -0.039 1.033 2.523", "forms_compared_with_outer_waters": {"about": "Each is from its own search, and as DFT left it. Their free energies are by ωB97M-V and the learned potential's vibrations, and are unsure by about 10 kJ/mol. ", "forms": [{"form": "[TiCl₂(H₂O)₄]²⁺", "spin": "singlet", "shape": "octahedral", "donors": {"Cl": 2, "H₂O": 4}, "free_energy_kJ_per_mol": 0}, {"form": "[TiCl₂(H₂O)₅]²⁺", "spin": "singlet", "shape": "capped trigonal prismatic", "donors": {"Cl": 2, "H₂O": 5}, "free_energy_kJ_per_mol": 15}]}, "its_clusters_with_outer_waters": [{"hydrogen_bonds_given_to_the_outer_waters": 7, "hydrogen_bonds_taken_from_them": 1, "ωB97M-V_charge_on_them_e": 0.83, "B3LYP-D4_bonds_to_the_centre_Å": {"Cl": [2.253, 2.266], "H₂O": [1.942, 1.993, 2.035, 2.133]}, "ωB97M-V_chemical_potential_less_that_with_no_outer_waters_kJ_per_mol": -82.7}], "the_first_cluster's_B3LYP-D4_atoms_Å": "Ti 0.000 0.000 0.000; Cl 0.193 -2.152 -0.640; Cl -0.057 0.976 -2.044; O -1.988 -0.092 0.111; O 1.913 0.229 0.245; O -0.096 -0.747 1.995; O -0.201 1.797 0.933; H 0.751 -1.089 2.456; H -1.141 2.154 0.994; H 0.283 1.987 1.793; H 2.347 1.128 0.502; H -2.481 0.738 0.400; H -2.531 -0.935 0.327; H 2.566 -0.525 0.535; H -0.510 -0.122 2.614; O -1.549 -3.119 2.608; H -1.063 -2.290 2.406; H -2.083 -2.902 3.389; O 3.458 -1.602 1.053; H 4.358 -1.273 1.201; H 3.055 -1.714 1.952; O 1.998 0.489 4.952; H 1.393 0.427 5.710; H 2.855 0.733 5.339; O 2.962 2.433 0.985; H 3.899 2.325 1.214; H 2.484 2.541 1.841; O 1.943 -1.680 3.259; H 2.042 -1.027 3.989; H 1.601 -2.531 3.638; O -2.765 2.257 0.902; H -3.224 2.331 1.780; H -3.184 2.897 0.273; O -3.086 -0.402 3.622; H -2.836 -0.701 2.733; H -2.286 -0.530 4.156; O 0.801 -4.049 3.916; H 0.596 -4.241 4.844; H -0.068 -3.867 3.493; O -3.914 2.203 3.334; H -3.469 2.772 3.981; H -3.607 1.286 3.538; O 1.214 2.368 3.085; H 0.948 3.164 3.569; H 1.459 1.697 3.770; O -3.275 -2.249 0.608; H -4.154 -2.088 0.984; H -2.759 -2.695 1.321; O -3.837 3.961 -0.927; H -3.587 4.888 -0.786; H -4.807 3.970 -0.942"}, {"species": "[TiCl₂(H₂O)₄]⁺", "spin": "doublet", "spins_tried": ["doublet"], "ωB97M-V_⟨S²⟩": 0.752, "coordination_number": 6, "shape": "octahedral", "opposite_each_other": ["Cl and H₂O", "Cl and H₂O", "H₂O and H₂O"], "bonds_to_the_centre": [{"donor": "Cl", "B3LYP-D4_lengths_Å": [2.312, 2.375], "ωB97M-V_bond_orders": [0.83, 0.67]}, {"donor": "H₂O", "B3LYP-D4_lengths_Å": [2.097, 2.101, 2.112, 2.171], "ωB97M-V_bond_orders": [0.37, 0.37, 0.34, 0.3]}], "ωB97M-V_charges_e": {"Ti": 1.26, "Cl, on average": -0.53, "H₂O, on average": 0.2}, "ωB97M-V_spin_on_the_centre": 0.98, "most_positive_proton": {"on": "O", "ωB97M-V_charge_e": 0.445, "B3LYP-D4_bond_length_Å": 0.972}, "ωB97M-V_levels_eV": {"highest filled": -9.01, "lowest empty": -0.01}, "ωB97M-V_dipole_D": 19.01, "ωB97M-V_SMD_solvation_energy_kJ_per_mol": -438.7, "B3LYP-D4_zero_point_energy_kJ_per_mol": 264.2, "symmetry_number": 2, "searched": {"relaxations by the learned potential": 396, "constitutions ranked by DFT": 18, "forms that DFT began to relax": 12}, "other_forms": [{"form": "[TiCl₂(H₂O)₅]⁺", "spin": "doublet", "shape": "pentagonal bipyramidal", "donors": {"Cl": 2, "H₂O": 5}, "free_energy_above_it_with_no_outer_waters_kJ_per_mol": {"ωB97M-V": 31.3, "PBE0-D3(BJ)": 37.7, "r²SCAN-D4": 31.5, "LC-ωPBE-D3(BJ)": 38.0}}], "B3LYP-D4_harmonic_wavenumbers_cm⁻¹": "86 102 114 137 142 154 166 170 173 184 189 206 222 235 241 264 290 306 335 369 374 395 407 561 600 613 628 1575 1576 1581 1588 3733 3734 3736 3739 3810 3813 3813 3814", "B3LYP-D4_atoms_Å": "Ti 0.000 0.000 0.000; Cl 0.080 1.490 1.848; Cl 2.231 -0.598 -0.108; O -2.123 0.455 -0.034; O 0.202 1.599 -1.342; O -0.570 -1.192 -1.647; O -0.514 -1.612 1.245; H -2.557 0.747 0.785; H -2.722 -0.188 -0.450; H -0.049 1.527 -2.277; H 0.092 2.529 -1.084; H -1.098 -2.002 -1.545; H -0.806 -0.805 -2.507; H -0.802 -1.498 2.166; H -0.958 -2.405 0.901", "its_clusters_with_outer_waters": [{"hydrogen_bonds_given_to_the_outer_waters": 8, "hydrogen_bonds_taken_from_them": 3, "ωB97M-V_charge_on_them_e": 0.55, "B3LYP-D4_bonds_to_the_centre_Å": {"Cl": [2.345, 2.433], "H₂O": [2.083, 2.091, 2.118, 2.127]}, "ωB97M-V_chemical_potential_less_that_with_no_outer_waters_kJ_per_mol": -34.0}], "the_first_cluster's_B3LYP-D4_atoms_Å": "Ti 0.000 0.000 0.000; Cl 0.374 0.751 2.284; Cl 2.131 -0.926 -0.313; O -1.954 0.793 0.282; O 0.485 1.863 -0.818; O -0.685 -0.540 -1.892; O -0.853 -1.838 0.616; H -2.041 1.653 0.778; H -2.575 0.888 -0.498; H 0.192 1.989 -1.752; H 0.310 2.721 -0.330; H -1.475 -1.136 -1.933; H -0.720 0.163 -2.589; H -1.169 -1.892 1.561; H -1.619 -2.082 0.023; O -0.051 4.096 0.507; H -0.161 4.868 -0.069; H -0.953 3.893 0.852; O 0.258 -4.347 -0.152; H 0.396 -4.903 0.630; H 0.006 -3.468 0.203; O -2.613 -2.295 -1.335; H -2.557 -3.263 -1.525; H -3.550 -2.053 -1.155; O -3.881 -0.557 1.843; H -3.193 -0.068 1.338; H -4.370 0.125 2.330; O -3.085 2.110 -3.964; H -3.385 3.030 -4.008; H -3.455 1.756 -3.117; O -2.458 3.159 1.424; H -2.646 3.190 2.374; H -3.314 3.340 0.965; O -3.865 1.166 -1.525; H -4.286 1.918 -1.051; H -4.420 0.376 -1.332; O -5.011 -1.176 -0.611; H -5.911 -1.535 -0.640; H -4.798 -1.029 0.341; O -1.968 -4.921 -1.692; H -2.525 -5.575 -1.244; H -1.171 -4.822 -1.115; O -1.686 -1.693 3.153; H -2.558 -1.317 2.896; H -1.124 -0.911 3.310; O -4.755 3.377 -0.078; H -5.595 3.283 0.400; H -4.855 4.188 -0.602; O -0.500 1.675 -3.376; H -1.419 1.933 -3.659; H 0.048 1.688 -4.175"}], "run_times": ["a search by a learned potential (OrbMol-v2, with a cheap continuum), with single points by B3LYP-D4 in C-PCM water in PySCF, 3 runs (3 to 21 atoms): 18 to 300 s each on 8 vCPUs (AMD EPYC).", "relaxation of the likeliest forms by B3LYP-D4 in C-PCM water, in PySCF, 4 runs (15 to 21 atoms): 282 to 967 s each on 8 vCPUs (AMD EPYC, Intel Xeon).", "a search by a learned potential (OrbMol-v2, with a cheap continuum), with single points and forces by B3LYP-D4 in C-PCM water in PySCF, 3 runs (15 to 21 atoms): 225 to 290 s each on 8 vCPUs (AMD EPYC).", "relaxation of the likeliest forms by B3LYP-D4 in C-PCM water, in PySCF (3 atoms): 17 s on 4 vCPUs (AMD EPYC).", "vibrations by B3LYP-D4 in C-PCM water, in PySCF, 2 runs (2 to 3 atoms): 5 to 7 s each on 4 vCPUs (AMD EPYC).", "def2-TZVPD single points in PySCF, in four functionals in SMD water, and in ωB97M-V also in C-PCM and a vacuum, 11 runs (2 to 18 atoms): 5 to 542 s each on 4 vCPUs (AMD EPYC).", "vibrations by B3LYP-D4 in C-PCM water, in PySCF, 5 runs (15 to 18 atoms): 169 to 497 s each on 16 vCPUs (AMD EPYC).", "a search for forms with more bound waters by a learned potential (OrbMol-v2, with a cheap continuum), with single points by B3LYP-D4 in C-PCM water in PySCF (18 atoms): 58 s on 8 vCPUs (AMD EPYC).", "a search of outer waters by a learned potential (OrbMol-v2, with a cheap continuum), 3 runs (51 to 54 atoms): 623 to 1,212 s each on 32 vCPUs (AMD EPYC, Intel Xeon).", "relaxation with outer waters by B3LYP-D4 in C-PCM water, in PySCF, 6 runs (51 to 54 atoms): 884 to 2,846 s each on 16 vCPUs (AMD EPYC, Intel Xeon).", "a search of outer waters by a learned potential (OrbMol-v2, with a cheap continuum), with a closed-shell stand-in for the centre, 3 runs (51 to 54 atoms): 828 to 1,379 s each on 32 vCPUs (AMD EPYC, Intel Xeon).", "def2-TZVPD single points in PySCF, in three functionals in SMD water, 2 runs (51 atoms): 1,621 to 1,976 s each on 16 vCPUs (Intel Xeon).", "def2-TZVPD single points in PySCF, in three functionals in SMD water (54 atoms): 881 s on 32 vCPUs (Intel Xeon).", "vibrations with outer waters by B3LYP-D4 in C-PCM water, in PySCF, 5 runs (51 atoms): 1,381 to 3,295 s each on 32 vCPUs (AMD EPYC, Intel Xeon).", "relaxation by B3LYP-D4 in C-PCM water, in PySCF (2 atoms): 17 s on 4 vCPUs (AMD EPYC)."]}